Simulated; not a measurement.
{"formula": "Cd2B2O5", "space_group": "P-1", "property": "point defect", "of": {"defect": "N on O's site", "site": ["O", "2i", 0.4767, 0.1527, 0.6999]}, "method": {"name": "r²SCAN supercell at one k-point, searched from several starting structures in PBEsol, corrected for its size, and set against HSE06's band edges", "program": "VASP 6.6.1, with our DFT code for the band edges and the permittivity, and pydefect 0.10.1 for the correction", "known_error": "Twenty-four acceptors' levels were 0.26 eV from measured ones on average, and mostly too deep; formation energies were 0.5 eV off for Schottky and Frenkel pairs, nearly all in halides, and a like calculation of neutral oxygen vacancies was 0.8 eV off."}, "notes": ["Charges from +1 to −1 were calculated, in a supercell of 90 atoms whose images lie 9.5 Å apart. There, at one mean-value k-point, away from Γ, VASP relaxed eleven defect structures with PBEsol, and then, with r²SCAN, the best at each charge that the defect held. A relaxation stops, often at its first step in the second functional, once it is predicted to gain under 4 meV more in the first or 8 meV in the second, and that gain is counted. One that runs out of steps may have up to 50 meV left. The size correction (after Kumagai and Oba) uses a static permittivity of 7.3 to 11.0 by axis. Of three sites it is on the one that is lowest at a charge of −1, by 0.14 and 0.52 eV in PBEsol. Its other charges were started only there, and on another site its levels may differ. Of the five sites that O has, only three were calculated.", "N₂ and O₂ are taken as no richer than at 1000 K and 1 bar, and all else is at 0 K.", "The remaining notes are on the crystal's structure and ground state.", "The gap in r²SCAN is typically 20 to 30% too narrow, by our tests."], "caution": "Some of these results are doubtful; see the notes after them.", "values": {"host_band_gap_eV": 4.36, "stable_charges": [1, 0, -1], "transition_levels": [{"charges": "+1/0", "above_valence_band_eV": 0.56, "below_conduction_band_eV": 3.8}, {"charges": "0/-1", "above_valence_band_eV": 2.33, "below_conduction_band_eV": 2.02}], "formation_energy_with_fermi_level_at_valence_band_top_eV": {"+1": 2.25, "0": 2.81, "-1": 5.14}, "formation_energy_with_fermi_level_in_mid_gap_eV": 2.81, "growth_for_these_energies": {"favours_the_defect": "most", "chemical_potentials_from_elements_at_0_K_eV": {"N": -1.03, "O": -2.68}, "in_equilibrium_with": ["elemental Cd", "N₂ gas at 1000 K and 1 bar", "solid CdB₄O₇ from the Materials Project"]}, "unpaired_electrons": {"+1": 0, "0": 1, "-1": 0}, "capture_of_a_carrier": {"charge_before": -1, "captures": "hole", "zero_phonon_line_eV": 2.33, "relaxation_energy_eV": 0.98, "mean_phonon_energy_meV": 81, "huang_rhys_factor": null, "classical_barrier_to_nonradiative_capture_eV": 0.46, "emission_peak_if_radiative_eV": 1.35, "emission_width_at_300_K_eV": 0.69}}, "structure": {"cell": {"a": 3.45, "b": 6.372, "c": 9.965, "alpha": 105.72, "beta": 90.78, "gamma": 91.82}, "sites": [["Cd", "2i", 0.2257, 0.3473, 0.0924], ["Cd", "2i", 0.2495, 0.7764, 0.6255], ["B", "2i", 0.3227, 0.8745, 0.1813], ["B", "2i", 0.3284, 0.3274, 0.656], ["O", "2i", 0.2007, 0.0802, 0.1981], ["O", "2i", 0.2569, 0.2922, 0.5177], ["O", "2i", 0.2713, 0.705, 0.0645], ["O", "2i", 0.2737, 0.524, 0.7495], ["O", "2i", 0.4767, 0.1527, 0.6999]], "relaxed_in": "r²SCAN", "starting_structure": "a measured one from the Crystallography Open Database"}, "ground_state": {"method": "r²SCAN", "program": "our DFT code", "energy_above_hull_meV_per_atom": 0, "magnetic_order": "none"}, "notes_on_the_results": {"notes": ["Aligned by the mean electrostatic potential, HSE06's valence-band top lies 0.82 eV below r²SCAN's, and its conduction-band bottom 0.38 eV above r²SCAN's, whose gap is 3.16 eV with the supercell's settings. Unless it is said below, a deep level stays put while those edges move, so its depth changes by that edge's shift.", "At a charge of −1, it has 2 B at 1.42 Å and 1 Cd at 2.19 Å, where O had 2 B at 1.41 Å. At a charge of 0, with one unpaired electron and 64% of the atoms' spin on one N, it has 2 B at 1.45 Å, where O had 2 B at 1.41 Å. At a charge of +1, it has 2 B at 1.44 Å, where O had 2 B at 1.41 Å, and lies 0.3 Å off the site.", "At a charge of −1 the defect can capture a hole from the valence-band top, which frees 2.33 eV. The atoms then move, by 3.4 amu^½ Å in mass-weighted distance, and give 0.98 eV to phonons, so the emission peaks at 1.35 eV. Of that relaxation, 0.36 eV is the correction for the cell's size, mostly for the ions' polarisation beyond it. The motion and its forces are only those within the cell. By the forces that set off that motion, the phonons' mean energy is 81 meV, and so the Huang–Rhys factor is 12. That makes the band 0.66 eV wide at half its height in the cold, and 0.69 eV at 300 K. The two states' parabolas cross 0.46 eV up, which is the classical barrier to capture without light. Any error in HSE06's gap passes into these energies. Stiff modes rule the phonons' mean energy, and far softer ones the atoms' motion, so that Huang–Rhys factor can't be trusted. The hole is taken from its band's edge, though by this method it first traps itself in this crystal, by 0.81 eV, which would lower the zero-phonon line by as much. In our tests in GaN, this method's emission peaks were 0.15 to 0.9 eV too low.", "The level (+1/0) lies inside r²SCAN's own valence band, and would leave the gap if it moved with that edge to HSE06's. By this method, the last hole at a charge of +1 is bound hardly more deeply, if at all, than one that traps itself in the perfect crystal, which gains 0.81 eV with its self-interaction avoided. So it may belong or pass to the host, and that charge may not be stable. Only the nearest neighbours are listed, so longer bonds may be left out. HSE06 often makes so wide a gap too narrow, by a few tenths of an eV or, in the widest, by over 2 eV, so levels may lie further from one edge or both than is given, and one just inside the true gap may be missed. The edges' error also passes into the formation energies of charged states, and of those with a shallow or localised carrier."]}, "run_times": {"this_property": ["Our DFT code, r²SCAN single point (18 atoms, 48 k-points): 14 s on 4 vCPUs (Intel Xeon 6975P-C).", "Our DFT code, HSE06 single point with band energies (18 atoms, 30 k-points, bands at 1 k-point): 91 s on 16 vCPUs (Intel Xeon).", "Our DFT code, r²SCAN single point with band energies (18 atoms, 96 k-points, bands at 4 k-points): 32 s on 4 vCPUs (Intel Xeon 6975P-C).", "Our DFT code, r²SCAN DFPT Γ-point phonons, permittivity and Born charges with their ground state (18 atoms, 48 k-points, further k-points of its own for the field's response): 6 s on one H100 GPU.", "pydefect, finite-size charge corrections, 11 runs: 2 to 4 s each on 4 vCPUs (AMD EPYC), summing to 31 s.", "Its runs, timed or not, include those on the perfect crystal, and any on an element, but not those behind its hull of competing phases."]}}